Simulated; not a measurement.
{"formula": "Sc6ZrIn5", "space_group": "Immm", "property": "electric field gradients and quadrupole couplings", "method": {"name": "r²SCAN", "program": "dft", "known_error": "In our tests on 74 crystals, none a known magnet or with a U, 83 quadrupole couplings lay typically 10% from the measured ones, but small ones can be far off, and in four salts with nearly degenerate d orbitals Fe's Mössbauer splittings were mostly 1.6 to 3 times too large."}, "notes": ["The gradients are for atoms at rest. Vzz is the tensor's principal value of largest size. A coupling is the size of eQVzz/h, for the isotope's tabulated quadrupole moment Q (Stone, IAEA, INDC(NDS)-0833, 2021). A site's number counts its element's sites in the structure's order.", "Spin–orbit coupling is left out, which can move the gradients at and beside In. In our tests it moved some heavy elements' by next to nothing, and Bi's in Bi₂Se₃ by over half.", "The gradients are those of the magnetic state, whose order, uneven filling of the orbitals or slight distortion can give a site a gradient or an asymmetry that the structure's symmetry forbids. Where it makes a site's atoms differ, the largest is given. An NQR line leaves out the hyperfine field of that order, which would split it.", "The remaining notes are on the crystal's structure and ground state.", "r²SCAN can give a metal moments that are too large, or that the real one lacks, and can choose the wrong order."], "caution": "Some of these results are doubtful; see the notes after them.", "values": {"sites": {"Sc1": {"Vzz_1e21_V_per_m2": -1.01, "asymmetry": 0.39, "isotope": "45Sc", "quadrupole_coupling_size_MHz": 5.39, "highest_NQR_line_MHz": 1.14}, "Sc2": {"Vzz_1e21_V_per_m2": -1.24, "asymmetry": 0.95, "isotope": "45Sc", "quadrupole_coupling_size_MHz": 6.6, "highest_NQR_line_MHz": 1.28}, "Zr": {"Vzz_1e21_V_per_m2": -4.42, "asymmetry": 0.31, "isotope": "91Zr", "quadrupole_coupling_size_MHz": 18.8, "highest_NQR_line_MHz": 5.55}, "In1": {"Vzz_1e21_V_per_m2": -2.65, "asymmetry": 0.6, "Vzz_axis": "along b", "isotope": "115In", "quadrupole_coupling_size_MHz": 49.5, "highest_NQR_line_MHz": 8.01}, "In2": {"Vzz_1e21_V_per_m2": 2.14, "asymmetry": 0.47, "Vzz_axis": "along c", "isotope": "115In", "quadrupole_coupling_size_MHz": 40.0, "highest_NQR_line_MHz": 6.55}, "In3": {"Vzz_1e21_V_per_m2": -15.3, "asymmetry": 0.23, "Vzz_axis": "along b", "isotope": "115In", "quadrupole_coupling_size_MHz": 285, "highest_NQR_line_MHz": 47.3}}}, "structure": {"cell": {"a": 4.631, "b": 8.293, "c": 14.157}, "sites": [["Sc", "4g", 0, 0.2605, 0], ["Sc", "8l", 0, 0.2453, 0.3314], ["Zr", "2b", 0, 0.5, 0.5], ["In", "2c", 0.5, 0.5, 0], ["In", "4i", 0, 0, 0.1547], ["In", "4j", 0.5, 0, 0.3289]], "relaxed_in": "r²SCAN", "starting_structure": "a calculated one from the Alexandria database"}, "ground_state": {"method": "r²SCAN", "program": "dft", "energy_above_hull_meV_per_atom": 51, "magnetic_order": "ferromagnetic"}, "notes_on_the_results": {"notes": ["By Löwdin's projections, In1's p orbital along the axis of Vzz holds 0.99 electrons, and the two across it 0.82 each on average; In2's p orbital along the axis of Vzz holds 0.88 electrons, and the two across it 0.92 each on average; In3's p orbital along the axis of Vzz holds 1.03 electrons, and the two across it 0.76 each on average. These counts move charge from anions to cations, so they compare only between sites with like neighbours, and to about 0.03 electron. In our tests such counts followed large changes of a gradient, but not always those of about 10%.", "At Sc1, Sc2 and Zr, a coarser mesh of k-points may change the gradient by up to a quarter, or by 0.04 × 10²¹ V/m² where it is small.", "Where the asymmetry is near 1, Vzz's sign and axis say little."]}, "run_times": {"this_property": ["r²SCAN single point with electric field gradients, 2 runs (12 atoms, spin-polarised): 1.9 min (324 k-points) and 11 min (768 k-points) on 16 vCPUs.", "r²SCAN single point (12 atoms, 324 k-points, spin-polarised): 67 s on 16 vCPUs (AMD EPYC).", "Together these used 3.8 vCPU-hours."]}}